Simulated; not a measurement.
{"formula": "Cs2U2PuTe6", "space_group": "C2/m", "property": "effective masses", "method": {"name": "r²SCAN+rVV10 without spin–orbit coupling or phonons, as the bare bands' conductivity masses, averaged over each edge's carriers at 300 K", "program": "The DFT code and BoltzTraP2 26.3.1"}, "notes": ["A carrier's mass is the harmonic mean over directions.", "The distance to the next band is the least at one k-point, among the states within 0.1 eV of the edge.", "A density-of-states mass is that of one band with both spins which would hold as many carriers.", "The moments are held in their order, which a real crystal may have lost at 300 K. Another order, even of nearly the same energy, can halve or double a heavy mass.", "Values are capped at 50 mₑ. A heavier mass is only rough, and the interpolation's noise can make it far too light.", "In reality an actinide's 5f bands are much changed by spin–orbit coupling and by correlation, which are left out, so the figures for any edge that is made of them are only a rough guide.", "Coordinates of k are in the reciprocal axes of the conventional cell.", "The remaining notes are on the crystal's structure and ground state.", "A partly filled 5f shell has several states in r²SCAN, and a calculation can end in one that is up to 0.1 eV per atom above the lowest, with another gap and another ranking of the magnetic orders.", "The ground state's moments on uranium and plutonium are the spins alone, without the orbital moments that spin–orbit coupling brings. The real moments on uranium and plutonium, and their order, may be quite different, or they may vanish.", "The ground state's two gaps alone don't show whether spin–orbit coupling has inverted the bands.", "r²SCAN+rVV10 can choose the wrong magnetic order, or give one to a crystal that really has none."], "caution": "Some of these results are doubtful; see the notes after them.", "structure": {"cell": {"a": 7.875, "b": 13.448, "c": 9.385, "beta": 105.97}, "sites": [["Cs", "4g", 0, 0.1654, 0], ["U", "4h", 0, 0.3327, 0.5], ["Pu", "2c", 0, 0, 0.5], ["Te", "4i", 0.2763, 0, 0.309], ["Te", "8j", 0.232, 0.1678, 0.6927]], "relaxed_in": "r²SCAN+rVV10", "starting_structure": "a calculated one from the Alexandria database"}, "values": {"electron_mass_mₑ": 2.4, "electron_masses_by_direction_mₑ": {"along b": 0.9, "at 3° from a": 9.3, "at 3° from the normal to the ab plane": "over 50"}, "electron_density_of_states_mass_mₑ": 3.9, "effective_density_of_conduction_states_at_300_K_per_cm3": 1.9e+20, "conduction_bottom_at": "zone-boundary point k = (0.5, 0.5, 0)", "distance_to_the_next_conduction_band_of_its_spin_eV": 0.2, "distance_to_the_conduction_bottom_of_the_other_spin_eV": 1.22, "hole_mass_mₑ": 3.8, "hole_masses_by_direction_mₑ": {"along b": 2.0, "along a": 3.5, "normal to the ab plane": "over 50"}, "hole_density_of_states_mass_mₑ": 6.7, "effective_density_of_valence_states_at_300_K_per_cm3": 4.3e+20, "valence_top_at": "near k = (0.19, 0.95, 0.08)", "distance_to_the_next_valence_band_of_its_spin_eV": 0.11, "distance_to_the_valence_top_of_the_other_spin_eV": 0.97}, "ground_state": {"method": "r²SCAN+rVV10", "program": "dft", "energy_above_hull_meV_per_atom": 8, "magnetic_order": "ferromagnetic", "kind_of_order_is_decided_in_this_method": false}, "notes_on_the_results": {"notes": ["Electrons, whose edge lies at the zone-boundary point k = (0.5, 0.5, 0): 0.90 mₑ along b, 9.34 at 3° from a and 100 at 3° from the normal to the ab plane, with a harmonic mean of 2.44. Their density-of-states mass, that of one band with both spins which would hold as many carriers as all their valleys do, is 3.86 mₑ. At the edge's own wavevector, the next band of its spin lies 0.29 eV higher. Among the states within 0.1 eV of the edge, that vertical distance falls to about 0.20 eV. The other spin's edge lies about 1.22 eV higher.", "Holes, whose edge lies at a point near k = (0.19, 0.95, 0.08): 1.99 mₑ along b, 3.54 along a and 310 normal to the ab plane, with a harmonic mean of 3.81. Their density-of-states mass, that of one band with both spins which would hold as many carriers as all their valleys do, is 6.66 mₑ. At the edge's own wavevector, the next band of its spin lies 0.26 eV lower. Among the states within 0.1 eV of the edge, that vertical distance falls to about 0.11 eV. The other spin's edge lies about 0.97 eV lower.", "The remaining notes are on the crystal's structure and ground state.", "The magnetic order is undecided, since the lowest states are too close to rank with confidence.", "The magnetic order is in doubt, since the runs that ranked the orders may have filled the orbitals differently.", "In r²SCAN+rVV10, a gap as narrow as this crystal's is often half the real one, or less."], "on_the_method": {"known_error": "We have no test on magnets or on bands as narrow as its holes', whose masses depend strongly on the functional, and whose real carriers often hop as small polarons."}}, "run_times": {"this_property": ["r²SCAN+rVV10 single point with band energies, 7 runs (11 atoms, 192 k-points, spin-polarised): from 12 min (bands at 59 k-points) to 38 min (bands at 1 k-point) on 16 vCPUs, summing to 2.4 h.", "BoltzTraP2, band interpolation and Boltzmann transport (11 atoms, 8 bands, 585 irreducible k-points): 15 s on 4 vCPUs (Intel Xeon).", "Together these used 38 vCPU-hours."]}}